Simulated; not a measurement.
{"title": "The residual resistivity of amorphous Mo30Si45C25", "composition, at.%": {"Mo": 30.0, "Si": 45.0, "C": 25.0}, "series": ["The residual resistivity of amorphous Mo–Si–C with Mo:Si about 2:3", "The residual resistivity of amorphous Mo–Si–C with about 25 at.% C"], "method": "The Kubo–Greenwood formula, summed by our own script on the levels and velocities of plane-wave PAW DFT in VASP 6.6.1, in r²SCAN, PBEsol and LDA, all on structures that PBEsol relaxed at 520 eV on 2×2×2 k-points. Each method has one self-consistent run on each cell, on 8 other inequivalent k-points, at 400 eV, with a Gaussian smearing of 0.1 eV and the PBE PAW datasets C, Si and Mo. The runs have no spin, and no moments were tried. A periodic cell conducts perfectly by itself, so each one's conductivity, as a mean over directions, was summed with an added scattering rate η of 0.1 to 0.5 eV (a Lorentzian's half width), and fitted to 1/(ρ + aη) + cη. The result is the cells' mean ρ, and the extrapolation is our own. The atoms are at rest, so it leaves out phonons, as well as grain boundaries, surfaces, spin–orbit coupling and localisation beyond the cell.", "structures found by": "Three glasses of 140 atoms in a cube were quenched on the learned potential PET-MAD-XS, which has no spin, with every mass set to 40 u. Each random packing was held at 4200 K for 4 ps, cooled to 1260 K at a fixed volume, in 20 ps, and then further at zero pressure. The learned potential PET-MAD relaxed its atoms, and PBEsol then relaxed those and its volume. That is a far faster quench than any real one, and a deposited film may be less dense, differently ordered, partly crystalline or of several phases.", "our tests": "We haven't tested the size of the glass's cell, or the speed of its quench.", "lab check": "This method missed its lab check on glasses. r²SCAN (or PBEsol, for one with moments) was off by a factor of 1.5 on average, where our limit for passing is 1.35, against the measured resistivities of 14 amorphous alloys of transition metals with Si, Al or N. It was too low for 12 of them, and sevenfold too low for the richest in Si. It also put two of Ti with Si in the wrong order, among three pairs that differ only in composition. All were of two elements, only one had N, and none had Cu, Ru, Rh, Ir, B, C, O or two transition metals.", "doubts": ["In our lab check, glasses with 65% of Si or more came out too low, by up to sevenfold.", "Some of these results are doubtful; see the notes after them."], "results": {"r²SCAN": {"the residual resistivity, in µΩ·cm": 310, "the same from each cell alone, µΩ·cm": [275, 311, 344], "the same from η of 0.2 to 0.6 eV, µΩ·cm": 304, "states at the Fermi level, per eV and atom": 0.35}, "PBEsol": {"the residual resistivity, in µΩ·cm": 288, "the same from each cell alone, µΩ·cm": [260, 289, 315], "the same from η of 0.2 to 0.6 eV, µΩ·cm": 282, "states at the Fermi level, per eV and atom": 0.39}, "LDA": {"the residual resistivity, in µΩ·cm": 288, "the same from each cell alone, µΩ·cm": [260, 288, 314], "the same from η of 0.2 to 0.6 eV, µΩ·cm": 282, "states at the Fermi level, per eV and atom": 0.39}}, "the methods' range, as % of their mean": 7, "each element's rough share of the states at the Fermi level within the atoms' spheres, in r²SCAN, %": {"Mo": 82, "Si": 11, "C": 7}, "the relaxed cells, in PBEsol": {"density, g/cm³": 5.7, "shortest and typical distance from an atom of the first element to the nearest of the second, Å": {"C–C": [1.38, 1.87], "C–Mo": [1.98, 2.13], "C–Si": [1.8, 1.92], "Mo–Mo": [2.66, 2.87], "Mo–Si": [2.36, 2.48], "Si–Si": [2.34, 2.45]}}, "the first cell": {"vectors, Å": [[12.168, 0.0, 0.0], [0.0, 12.168, 0.0], [0.0, 0.0, 12.168]], "atoms, Å": [["C", 3.59, 1.76, 5.25], ["C", 5.38, 4.49, 8.53], ["C", 10.99, 3.33, 2.43], ["C", 7.35, 10.37, 0.93], ["C", 6.13, 3.86, 1.62], ["C", 0.25, 11.69, 4.11], ["C", 2.51, 8.76, 11.32], ["C", 11.63, 11.15, 12.04], ["C", 1.88, 10.1, 7.97], ["C", 1.49, 8.4, 2.71], ["C", 1.1, 4.79, 7.3], ["C", 5.81, 2.08, 7.13], ["C", 7.78, 5.63, 3.7], ["C", 7.99, 1.29, 0.07], ["C", 11.57, 2.9, 3.66], ["C", 9.35, 1.16, 11.97], ["C", 9.82, 11.07, 9.86], ["C", 0.32, 5.64, 4.46], ["C", 9.05, 5.02, 7.72], ["C", 11.58, 8.74, 11.31], ["C", 10.95, 9.46, 3.2], ["C", 0.42, 10.26, 0.52], ["C", 2.07, 3.54, 1.46], ["C", 11.05, 8.21, 3.9], ["C", 10.06, 10.28, 8.55], ["C", 0.89, 0.52, 1.41], ["C", 4.54, 1.7, 0.01], ["C", 0.07, 8.84, 0.4], ["C", 9.42, 4.25, 11.77], ["C", 11.62, 6.1, 11.9], ["C", 2.24, 1.48, 4.93], ["C", 0.14, 8.94, 10.13], ["C", 2.85, 6.96, 6.05], ["C", 6.54, 0.83, 3.47], ["C", 1.54, 8.97, 10.35], ["Si", 2.62, 5.17, 2.41], ["Si", 5.72, 5.97, 7.43], ["Si", 4.41, 6.81, 3.17], ["Si", 8.12, 11.21, 5.96], ["Si", 10.58, 11.47, 7.08], ["Si", 9.73, 0.4, 2.48], ["Si", 5.81, 9.8, 2.05], ["Si", 5.38, 8.52, 10.41], ["Si", 7.93, 6.5, 6.85], ["Si", 8.11, 2.13, 3.38], ["Si", 3.17, 6.98, 11.68], ["Si", 6.39, 10.77, 11.49], ["Si", 0.7, 11.53, 8.34], ["Si", 7.53, 2.66, 9.45], ["Si", 3.45, 5.27, 5.21], ["Si", 2.4, 10.44, 6.1], ["Si", 3.59, 10.73, 3.82], ["Si", 5.07, 7.28, 0.91], ["Si", 9.14, 7.59, 10.25], ["Si", 7.43, 3.93, 4.88], ["Si", 3.23, 8.88, 2.38], ["Si", 2.08, 11.05, 0.9], ["Si", 8.09, 11.92, 9.49], ["Si", 7.8, 4.81, 2.01], ["Si", 11.1, 1.35, 4.6], ["Si", 6.32, 8.27, 3.94], ["Si", 8.36, 7.67, 2.26], ["Si", 2.68, 5.73, 7.53], ["Si", 4.55, 12.1, 0.8], ["Si", 11.96, 2.36, 6.9], ["Si", 11.83, 4.86, 8.51], ["Si", 4.61, 0.78, 3.07], ["Si", 4.75, 0.58, 6.09], ["Si", 5.39, 0.93, 8.58], ["Si", 6.43, 6.15, 10.91], ["Si", 0.8, 3.86, 4.41], ["Si", 4.85, 8.25, 7.7], ["Si", 1.81, 1.71, 8.43], ["Si", 8.48, 6.07, 0.09], ["Si", 5.09, 4.27, 3.12], ["Si", 10.96, 8.71, 5.8], ["Si", 1.8, 7.2, 9.18], ["Si", 11.13, 6.42, 3.38], ["Si", 5.32, 3.95, 10.32], ["Si", 11.77, 1.97, 9.51], ["Si", 4.07, 11.57, 10.35], ["Si", 11.5, 11.87, 10.25], ["Si", 7.46, 11.7, 2.25], ["Si", 8.8, 0.88, 7.53], ["Si", 8.39, 9.68, 4.18], ["Si", 11.45, 8.98, 8.46], ["Si", 4.88, 10.43, 6.7], ["Si", 0.17, 6.09, 6.25], ["Si", 1.39, 2.77, 10.94], ["Si", 10.07, 4.89, 6.11], ["Si", 9.37, 2.5, 5.77], ["Si", 0.18, 3.26, 1.06], ["Si", 4.2, 3.17, 8.0], ["Si", 9.54, 2.55, 10.69], ["Si", 8.3, 9.68, 8.16], ["Si", 0.75, 7.4, 1.32], ["Si", 3.02, 4.6, 10.64], ["Si", 10.0, 10.23, 11.6], ["Mo", 7.21, 3.87, 7.33], ["Mo", 2.16, 3.14, 6.32], ["Mo", 7.14, 8.41, 0.15], ["Mo", 11.76, 11.28, 2.17], ["Mo", 3.23, 11.84, 8.01], ["Mo", 0.77, 0.28, 5.95], ["Mo", 9.31, 2.73, 1.32], ["Mo", 3.97, 8.61, 5.21], ["Mo", 6.0, 11.05, 4.38], ["Mo", 1.94, 0.24, 3.21], ["Mo", 7.11, 1.4, 5.5], ["Mo", 3.23, 9.28, 9.3], ["Mo", 11.48, 1.19, 0.11], ["Mo", 6.4, 1.72, 1.36], ["Mo", 6.85, 8.91, 6.26], ["Mo", 10.34, 6.85, 7.61], ["Mo", 7.14, 7.63, 8.94], ["Mo", 4.28, 6.37, 9.37], ["Mo", 9.62, 4.3, 3.79], ["Mo", 6.32, 0.97, 10.87], ["Mo", 4.2, 3.67, 0.67], ["Mo", 10.15, 7.86, 0.29], ["Mo", 6.01, 10.54, 8.95], ["Mo", 9.95, 3.09, 8.19], ["Mo", 3.68, 2.02, 10.23], ["Mo", 1.41, 8.28, 6.83], ["Mo", 6.0, 5.95, 4.95], ["Mo", 10.63, 5.16, 1.24], ["Mo", 2.47, 1.58, 0.75], ["Mo", 0.71, 9.56, 4.29], ["Mo", 4.96, 3.28, 5.52], ["Mo", 10.49, 11.05, 4.62], ["Mo", 3.02, 2.83, 3.39], ["Mo", 7.22, 3.84, 11.86], ["Mo", 1.93, 6.96, 4.13], ["Mo", 8.8, 7.21, 4.66], ["Mo", 8.76, 5.13, 9.75], ["Mo", 11.61, 6.83, 10.06], ["Mo", 1.41, 5.31, 0.24], ["Mo", 4.12, 9.72, 0.17], ["Mo", 9.3, 10.03, 1.83], ["Mo", 11.39, 4.14, 10.92]]}, "notes_on_the_results": {"doubts": ["Above about 300 µΩ·cm, localisation and the functionals' too small gaps matter, so the true value may be far higher.", "Up to 21 of a cell's light atoms ended within 1.6 Å of another, and so are bonded to each other."]}, "run_times": ["melting and quenching, on the learned potential PET-MAD-XS, 3 runs (140 atoms): 1,233 to 1,272 s each on 4 vCPUs (AMD EPYC).", "relaxations with the learned potential PET-MAD, and not DFT, 3 runs (140 atoms): 17 to 30 s each on 4 vCPUs (AMD EPYC).", "PBEsol relaxation, in VASP, 9 runs (140 atoms): 233 to 1,850 s each on 32 vCPUs (AMD EPYC, Intel Xeon).", "r²SCAN single point with optical matrix elements, in VASP, 3 runs (140 atoms): 545 to 811 s each on 32 vCPUs (AMD EPYC, Intel Xeon).", "PBEsol single point with optical matrix elements, in VASP, 3 runs (140 atoms): 395 to 658 s each on 32 vCPUs (AMD EPYC, Intel Xeon).", "LDA single point with optical matrix elements, in VASP, 3 runs (140 atoms): 426 to 658 s each on 32 vCPUs (AMD EPYC, Intel Xeon)."]}